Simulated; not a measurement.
{"formula": "C6H8CoO4", "space_group": "C2/c", "property": "relaxed structure and formation energy", "method": {"name": "r²SCAN+rVV10", "program": "dft", "known_error": "On molecular and organic crystals with hydrogen in our tests, none with a Hubbard U, it put 14 formation energies 0.1 eV per atom below their measured enthalpies, and made volumes 5% too small, on average. Its competing phases and elements may have used any of our builds. Put on one zero, their energies agreed within 0.13 meV per atom in nine of ten, but about one magnetic run in fifty ended in another state."}, "notes": ["The hull is built from a list of measured and predicted phases of these elements, in the same method. Most of those were relaxed by a learned potential and then loosely by DFT, which in a few left the potential's cell as it was.", "In our tests the cohesive energies of 22 transition metals missed by 0.4 eV per atom on average, and a compound carries its elements' errors in proportion.", "The formation energy leaves out zero-point energy, which matters with so much hydrogen.", "An organic compound can lie far above the hull and still keep, since its bonds change only over high barriers.", "The groups are judged by their atoms' distances, and leave out bonds to metals.", "A label such as H1 counts that element's sites, in the structure's order.", "Another structure of this formula may hold other molecules, as an isomer does, and then isn't a form of the same compound.", "Without a U, the gap in r²SCAN+rVV10 of a compound with moments on an open d shell can be several times too narrow.", "r²SCAN+rVV10 can choose the wrong magnetic order, or give one to a crystal that really has none."], "caution": "Some of these results are doubtful; see the notes after them.", "structure": {"cell": {"a": 13.325, "b": 11.47, "c": 4.673, "beta": 109.17}, "sites": [["Co", "4e", 0, 0.0685, 0.25], ["H", "8f", 0.0775, 0.3452, 0.1387], ["H", "8f", 0.1156, 0.395, 0.8295], ["H", "8f", 0.1992, 0.4202, 0.2073], ["H", "8f", 0.2287, 0.2047, 0.2817], ["C", "8f", 0.1258, 0.1562, 0.8491], ["C", "8f", 0.1447, 0.3578, 0.0572], ["C", "8f", 0.2018, 0.2422, 0.0545], ["O", "8f", 0.099, 0.0672, 0.9729], ["O", "8f", 0.0936, 0.1755, 0.5695]], "relaxed_in": "r²SCAN+rVV10", "before_relaxation": {"source": "a measured one from the Crystallography Open Database", "space_group": "C2/c", "cell": {"a": 13.18, "b": 11.691, "c": 4.753, "beta": 108.39}, "sites": [["Co", "4e", 0, 0.0715, 0.25], ["H", "8f", 0.0811, 0.3462, 0.1056], ["H", "8f", 0.1214, 0.3882, 0.8461], ["H", "8f", 0.1909, 0.41, 0.1761], ["H", "8f", 0.2226, 0.2121, 0.2511], ["C", "8f", 0.1283, 0.1523, 0.8438], ["C", "8f", 0.143, 0.3575, 0.0435], ["C", "8f", 0.2002, 0.2417, 0.0478], ["O", "8f", 0.0978, 0.0666, 0.966], ["O", "8f", 0.0993, 0.1711, 0.5702]]}}, "values": {"formation_energy_eV_per_atom": -0.564, "energy_above_hull_meV_per_atom": 110, "cohesive_energy_eV_per_atom": 4.84, "band_gap_eV": 1.39, "gap_is_direct": true, "least_direct_gap_eV": 1.39, "density_g_per_cm3": 2.0, "volume_Å3_per_atom": 8.88, "magnetic_order": "ferromagnetic", "kind_of_order_is_decided_in_this_method": false, "net_moment_μB_per_formula_unit": 3.0, "covalent_groups_of_non_metals_per_formula_unit": {"C6H8O4": 1}, "dimensions_of_bonding": 3, "is_polar": false, "nearest_neighbours_Å": {"H–C": 1.09, "C–O": 1.25, "Co–O": 2.02}, "neighbours": {"Co": "6 O (2 at 2.02, 2 at 2.08 and 2 at 2.13 Å) [CoO₆ octahedron, angles 83 to 105°]", "H1, H2, H3 and H4": "1 C at 1.09 Å", "C1": "2 O at 1.25 and 1.28 Å (124° apart) and 1 C at 1.51 Å", "C2": "3 H at 1.09 Å and 1 C at 1.53 Å", "C3": "1 H at 1.09 Å and 3 C (1 at 1.51, 1 at 1.53 and 1 at 1.54 Å)", "O1": "1 C at 1.28 Å and 2 Co at 2.08 and 2.13 Å", "O2": "1 C at 1.25 Å and 1 Co at 2.02 Å (C–O–Co 126°)"}, "shortest_distances_of_other_pairs_Å": {"Co–Co": 2.82}, "lowest_mixture_of_other_formulas": [{"formula": "H2O", "space_group": "R-3", "share_of_atoms": 0.632, "formation_energy_eV_per_atom": -1.067, "structure_is_from": "the Materials Project"}, {"formula": "C", "share_of_atoms": 0.316}, {"formula": "Co", "share_of_atoms": 0.053}], "energy_above_that_mixture_meV_per_atom": 110}, "measured": ["Measured at 120 K: a = 13.180 Å, b = 11.691 Å, c = 4.753 Å and β = 108.39° (Saines et al., Inorganic Chemistry, 2012; COD 4330767). The relaxed volume is 2.9% smaller. In the measured cell, the relaxed fractional coordinates put every atom but H within 0.09 Å of its measured place, and every H within 0.20 Å. A measured place of H is often rough, above all where it was found with X-rays, which hardly see H and put it too near the atom that it is bonded to.", "Measured: volume 9.14 Å³/atom (120 K, diffraction)."], "notes_on_the_results": {"notes": ["DFT reaches this structure both by itself and after a learned potential has taken the relaxation's first steps. No distortion of lower symmetry was looked for, except any that an order of spins or orbitals brings, so the crystal may be unstable against one.", "Another state ties with parallel spins, which are shown by convention.", "Through its 6 O, Co shares edges with 2 Co. That count leaves out C.", "The formation energy is relative to ferromagnetic fcc Co (lower in r²SCAN+rVV10 than its usual form), H₂ molecules, graphite and O₂ molecules.", "Another structure of this formula, a measured one (COD 7207520) in space group P2/c, lies 2 meV per atom above the crystal, which counts as a tie, and its volume is about 2% larger.", "The relaxed crystal is itself among the listed phases, and the Materials Project or the COD lists a sample in its space group.", "The magnetic order is undecided, since the lowest states are too close to rank with confidence.", "The band gap is direct, at Γ. Both edges of the gap belong to the minority spin."]}, "run_times": {"relaxation_and_ground_state": ["The learned potential PET-OMat, first guess at the structure, which DFT may not use (38 atoms): 12 s on 4 vCPUs (AMD EPYC).", "r²SCAN+rVV10 single point, 19 runs: from 5 s (38 atoms, 36 k-points, light settings) to 37 s (76 atoms, 72 k-points, spin-polarised) on 16 vCPUs (AMD EPYC), summing to 5.1 min.", "r²SCAN+rVV10 relaxation, 2 runs (38 atoms, 24 k-points, spin-polarised): 21 s (7 steps) and 24 s (9 steps) on 16 vCPUs (AMD EPYC).", "r²SCAN+rVV10 single point with band energies, 2 runs (38 atoms, 144 k-points, spin-polarised): 22 s (bands at 16 k-points) and 38 s (bands at 70 k-points) on 16 vCPUs (AMD EPYC).", "Together these used 1.8 vCPU-hours."]}}